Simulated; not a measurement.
{"formula": "FrAuPo", "space_group": "Pmma", "property": "refractive index and optical absorption", "method": {"name": "r²SCAN with spin–orbit coupling, by independent particles, with the shift that would give HSE06's gap without the coupling, and without excitons, local fields or phonons", "program": "dft", "known_error": "In our tests it missed 15 measured gaps of compounds of Tl, Pb or Bi by 0.4 eV on average, mostly too low, and eight refractive indices were 4% too high."}, "notes": ["Each transition is smeared by 0.1 eV, which limits how well an onset is placed.", "The remaining notes are on the crystal's structure and ground state.", "Nearly all the compounds of Fr and Po from which the hull is built are copies of like elements' compounds, so a missing competing phase is likelier than usual.", "The ground state's two gaps alone don't show whether spin–orbit coupling has inverted the bands.", "Without spin–orbit coupling, the gap in r²SCAN+rVV10 of a compound of Pb, Bi or Po can be far wider than the real one, as it is in PbTe and Bi₂Te₃.", "With spin–orbit coupling a gap in r²SCAN+rVV10 is usually too narrow, unless the bands are inverted, so it needn't be nearer the real one than the gap without."], "structure": {"cell": {"a": 6.091, "b": 5.607, "c": 7.328}, "sites": [["Fr", "2e", 0.25, 0, 0.2695], ["Au", "2b", 0, 0.5, 0], ["Po", "2f", 0.25, 0.5, 0.6938]], "relaxed_in": "r²SCAN+rVV10", "starting_structure": "a guess, made by putting other elements into another crystal's structure, with its cell estimated from like compounds, by learned potentials and a fit to DFT's volumes"}, "values": {"refractive_index_at_long_wavelengths": 2.75, "electronic_permittivity": 7.55, "refractive_index_at_589_nm": 3.5, "refractive_index_at_589_nm_by_polarisation": {"along a": 3.72, "along b": 2.4, "along c": 4.17}, "birefringence_at_long_wavelengths": 0.804, "birefringence_at_589_nm": 1.771, "abbe_number": null, "onset_of_direct_absorption_at_1_per_μm_eV": 1.33, "onset_above_band_gap_eV": 0.03, "onset_of_direct_absorption_at_10_per_μm_eV": 2.06, "direct_absorption_at_589_nm_per_μm": 12, "efficiency_of_an_ideal_solar_cell_0.5_μm_thick_by_direct_absorption_percent": 31.2}, "ground_state": {"method": "r²SCAN+rVV10", "program": "dft", "energy_above_hull_meV_per_atom": 0, "magnetic_order": "none"}, "notes_on_the_results": {"notes": ["Every transition is moved up by 0.27 eV, which without the coupling would make the least direct gap 1.58 eV, as in HSE06. The coupling narrows r²SCAN's least direct gap by 0.26 eV, to 1.06 eV, which the shift makes 1.33 eV. It narrows r²SCAN's band gap by 0.25 eV, and the same change turns the 1.55 eV in HSE06 into 1.29 eV.", "Some polarisation reaches 1 per μm at 1.33 eV, and at 1.93 eV all of them do, a spread of 0.60 eV. By axis, it is first reached at 1.33 eV along a, 1.91 eV along b and 1.93 eV along c.", "Up to 8 eV, the mean ε₂, smoothed by 0.1 eV, has peaks of 9.3 at 2.6 eV and 7.5 at 3.6 eV.", "Light of 589 nm lies above the direct gap, so the index there is the real part of a complex one, which we haven't tested and which can change fast with the wavelength. The mean index doesn't rise from 656 nm to 486, where it is 3.29 and 3.23, so it has no Abbe number.", "Sunlight (AM1.5G) offers 36.0 mA/cm² above the band gap of 1.29 eV, of which a film 500 nm thick on a mirror, with no reflection at its front, absorbs 34.0. With only the radiative loss of a perfect absorber with that gap, a film's efficiency would be 31.2%.", "Without the coupling, by the same functional and shift, absorption would reach 1 per μm at 1.92 eV, which is 0.37 eV above its band gap of 1.55 eV; the spread between polarisations would be 0.59 eV; at 589 nm the absorption would be 4.4 per μm and the index 3.33; a film's efficiency would be 19.3%."]}, "run_times": {"this_property": ["r²SCAN single point, 2 runs (6 atoms): 17 s (36 k-points) and 28 s (160 k-points) on 4 vCPUs (Intel Xeon).", "r²SCAN single point with band energies, 3 runs (6 atoms, 36 k-points): from 12 s (bands at 7 k-points) to 33 s (bands at 72 k-points) on 4 vCPUs (Intel Xeon), summing to 60 s.", "HSE06 single point with band energies (6 atoms, 64 k-points, bands at 3 k-points): 27 s on 32 vCPUs (Intel Xeon).", "r²SCAN+SOC single point with band energies (6 atoms, 36 k-points, with a search for the band edges over many further k-points): 1.8 min on 16 vCPUs (AMD EPYC).", "r²SCAN+SOC single point with independent-particle optics (6 atoms, 108 k-points, 2,916-point k-mesh for the optics, 84 empty bands): 35 min on 32 vCPUs (Intel Xeon).", "r²SCAN single point with independent-particle optics (6 atoms, 108 k-points, 2,916-point k-mesh for the optics, 42 empty bands): 3.0 min on 16 vCPUs (Intel Xeon).", "r²SCAN single point with independent-particle optics (6 atoms, 72 k-points, 42 empty bands, k·p interpolation between the k-points): 4.6 min on 4 vCPUs (Intel Xeon).", "Together these used 20 vCPU-hours."]}}